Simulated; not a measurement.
{"formula": "Co23B6", "space_group": "Fm-3m", "property": "phonon spectrum", "method": {"name": "harmonic phonons by finite displacements in r²SCAN", "program": "The DFT code for the forces and phonopy 4.13 for the interpolation, with our own scripts for the force constants and sums", "known_error": "In our tests on crystals that r²SCAN makes magnetic metals, the highest optical frequency at Γ, without any longitudinal shift, was typically 4% from the measured one and at worst 19% (12 crystals), but it gave a stable ferromagnet (hcp Co) a large imaginary mode in two programs."}, "notes": ["The force constants are from frozen waves at 3 distinct wavevectors, on a superlattice that is at least 14 Å across.", "The electrons are smeared by 0.15 eV, which weakens any anomaly that comes from the Fermi surface.", "The sums over the modes are given whether or not the crystal survives to each temperature, and leave out anharmonicity, thermal expansion, the electrons' part and the spins' part.", "The k-points can move a metal's low modes far: in our tests a denser mesh raised one by half in one metal, and made a large imaginary one real in another.", "An instability that the Fermi surface causes between the calculated wavevectors could be missed, as could a weak one to a uniform strain.", "The Debye temperature is that of a Debye spectrum with the same mean frequency, and can lie far from the usual one, which rests on the sound waves.", "The dispersion's lines are in the reciprocal axes of the conventional cell, and run from Γ up to the wave that doubles the primitive cell. A point with * is interpolated, which is least sure for the lowest branches, and can make a real mode imaginary.", "The remaining notes are on the crystal's structure and ground state.", "r²SCAN puts the magnetic metals Cr, Fe and Co too low in energy beside many of their compounds, so one that has been made can seem unstable, most of all where that element is among its competing phases.", "r²SCAN can give a metal moments that are too large, or that the real one lacks, and can choose the wrong order."], "values": {"has_imaginary_modes": false, "highest_frequency_cm-1": 582, "optical_frequencies_at_gamma_cm-1": [105, 105, 105, 117, 117, 117, 122, 122, 122, 132, 132, 156, 156, 156, 168, 168, 168, 178, 178, 184, 185, 185, 185, 194, 194, 194, 194, 194, 194, 218, 218, 218, 218, 218, 218, 224, 235, 235, 235, 238, 239, 239, 239, 244, 244, 244, 266, 266, 266, 266, 266, 266, 269, 269, 269, 272, 272, 277, 287, 287, 287, 292, 292, 292, 306, 306, 451, 451, 451, 470, 484, 484, 548, 548, 548, 564, 564, 564, 574, 574, 574, 582, 582, 582], "frequencies_at_zone_boundary_cm-1": {"L": [76, 76, 80, 80, 101, 111, 111, 121, 135, 135, 138, 139, 139, 145, 149, 149, 150, 150, 158, 164, 170, 179, 179, 179, 179, 191, 199, 199, 199, 203, 213, 214, 214, 214, 215, 215, 216, 218, 218, 224, 230, 230, 231, 231, 231, 233, 245, 246, 246, 247, 247, 263, 266, 266, 268, 268, 269, 270, 273, 274, 276, 276, 285, 285, 292, 300, 300, 302, 302, 466, 471, 474, 474, 477, 477, 553, 560, 560, 561, 561, 562, 574, 574, 574, 579, 579, 580], "X": [96, 96, 96, 96, 102, 102, 121, 121, 129, 129, 132, 132, 138, 144, 145, 146, 151, 158, 158, 161, 173, 173, 174, 186, 187, 195, 196, 202, 202, 210, 210, 210, 211, 213, 214, 217, 217, 220, 224, 227, 227, 227, 227, 227, 228, 232, 246, 246, 246, 252, 252, 255, 255, 257, 262, 262, 268, 275, 275, 277, 277, 282, 284, 288, 289, 293, 293, 296, 318, 463, 474, 474, 475, 480, 484, 553, 556, 556, 559, 566, 566, 571, 575, 575, 575, 581, 581]}, "dispersion_cm-1": {"(ζ, 0, 0)": {"ζ = 0": [0, 0, 0, 105, 105, 105, 117, 117, 117, 122, 122, 122, 133, 133, 156, 156, 156, 168, 168, 168, 178, 178, 184, 185, 185, 185, 194, 194, 194, 194, 194, 194, 218, 218, 218, 218, 218, 218, 224, 235, 235, 235, 238, 239, 239, 239, 244, 244, 244, 266, 266, 266, 267, 267, 267, 269, 269, 269, 272, 272, 277, 287, 287, 287, 292, 292, 292, 306, 306, 451, 451, 451, 470, 484, 484, 548, 548, 548, 564, 564, 564, 574, 574, 574, 582, 582, 582], "ζ = 1/2*": [57, 57, 95, 103, 103, 106, 108, 119, 119, 124, 130, 130, 135, 141, 150, 150, 156, 157, 159, 159, 176, 176, 177, 177, 182, 192, 196, 196, 198, 202, 207, 207, 215, 215, 220, 222, 223, 223, 225, 225, 226, 229, 235, 236, 236, 239, 243, 243, 245, 247, 261, 261, 263, 265, 265, 265, 269, 272, 272, 280, 281, 281, 281, 288, 293, 293, 293, 297, 313, 459, 463, 463, 471, 482, 484, 553, 553, 554, 559, 565, 565, 572, 574, 574, 579, 582, 582], "ζ = 1": [96, 96, 96, 96, 102, 102, 121, 121, 129, 129, 132, 132, 138, 144, 145, 146, 151, 158, 158, 161, 173, 173, 174, 186, 187, 195, 196, 202, 202, 210, 210, 210, 211, 213, 214, 217, 217, 220, 224, 227, 227, 227, 227, 227, 228, 232, 246, 246, 246, 252, 252, 255, 255, 257, 262, 262, 268, 275, 275, 277, 277, 282, 284, 288, 289, 293, 293, 296, 318, 463, 474, 474, 475, 480, 484, 553, 556, 556, 559, 566, 566, 571, 575, 575, 575, 581, 581]}, "(ζ, ζ, 0)": {"ζ = 0": [0, 0, 0, 105, 105, 105, 117, 117, 117, 122, 122, 122, 133, 133, 156, 156, 156, 168, 168, 168, 178, 178, 184, 185, 185, 185, 194, 194, 194, 194, 194, 194, 218, 218, 218, 218, 218, 218, 224, 235, 235, 235, 238, 239, 239, 239, 244, 244, 244, 266, 266, 266, 267, 267, 267, 269, 269, 269, 272, 272, 277, 287, 287, 287, 292, 292, 292, 306, 306, 451, 451, 451, 470, 484, 484, 548, 548, 548, 564, 564, 564, 574, 574, 574, 582, 582, 582], "ζ = 1/2*": [62, 77, 95, 98, 101, 109, 112, 123, 126, 129, 130, 134, 138, 141, 149, 150, 154, 156, 157, 161, 171, 174, 181, 181, 183, 188, 194, 203, 204, 205, 208, 211, 212, 212, 218, 218, 220, 223, 223, 226, 227, 227, 229, 232, 236, 237, 240, 243, 243, 248, 257, 259, 261, 265, 266, 267, 268, 271, 272, 278, 278, 280, 284, 285, 292, 292, 296, 305, 308, 463, 470, 472, 472, 480, 481, 554, 554, 559, 561, 562, 565, 573, 574, 574, 579, 580, 580], "ζ = 1": [96, 96, 96, 96, 102, 102, 121, 121, 129, 129, 132, 132, 138, 144, 145, 146, 151, 158, 158, 161, 173, 173, 174, 186, 187, 195, 196, 202, 202, 210, 210, 210, 211, 213, 214, 217, 217, 220, 224, 227, 227, 227, 227, 227, 228, 232, 246, 246, 246, 252, 252, 255, 255, 257, 262, 262, 268, 275, 275, 277, 277, 282, 284, 288, 289, 293, 293, 296, 318, 463, 474, 474, 475, 480, 484, 553, 556, 556, 559, 566, 566, 571, 575, 575, 575, 581, 581]}, "(ζ, ζ, ζ)": {"ζ = 0": [0, 0, 0, 105, 105, 105, 117, 117, 117, 122, 122, 122, 133, 133, 156, 156, 156, 168, 168, 168, 178, 178, 184, 185, 185, 185, 194, 194, 194, 194, 194, 194, 218, 218, 218, 218, 218, 218, 224, 235, 235, 235, 238, 239, 239, 239, 244, 244, 244, 266, 266, 266, 267, 267, 267, 269, 269, 269, 272, 272, 277, 287, 287, 287, 292, 292, 292, 306, 306, 451, 451, 451, 470, 484, 484, 548, 548, 548, 564, 564, 564, 574, 574, 574, 582, 582, 582], "ζ = 1/4*": [42, 42, 90, 99, 99, 107, 114, 114, 122, 125, 128, 128, 136, 136, 155, 155, 157, 157, 158, 163, 171, 178, 178, 184, 184, 189, 190, 190, 199, 204, 209, 209, 214, 216, 216, 220, 220, 223, 226, 227, 230, 231, 231, 237, 239, 239, 243, 243, 245, 255, 255, 266, 267, 267, 267, 268, 268, 269, 275, 276, 276, 281, 286, 286, 291, 296, 296, 305, 305, 458, 461, 461, 471, 482, 482, 551, 553, 553, 563, 563, 563, 574, 574, 574, 581, 581, 581], "ζ = 1/2": [76, 76, 80, 80, 101, 111, 111, 121, 135, 135, 138, 139, 139, 145, 149, 149, 150, 150, 158, 164, 170, 179, 179, 179, 179, 191, 199, 199, 199, 203, 213, 214, 214, 214, 215, 215, 216, 218, 218, 224, 230, 230, 231, 231, 231, 233, 245, 246, 246, 247, 247, 263, 266, 266, 268, 268, 269, 270, 273, 274, 276, 276, 285, 285, 292, 300, 300, 302, 302, 466, 471, 474, 474, 477, 477, 553, 560, 560, 561, 561, 562, 574, 574, 574, 579, 579, 580]}}, "density_of_states": {"bin_width_cm-1": 40, "percent_of_modes": [0, 1, 7, 13, 10, 22, 17, 9, 0, 0, 0, 6, 1, 4, 10]}, "mean_frequency_cm-1": 274, "mean_frequency_by_element_cm-1": {"Co": 213, "B": 511}, "debye_temperature_of_the_mean_frequency_K": 526, "widest_gap_cm-1": 133, "branch_groups": [{"branches": 69, "range_cm-1": [0, 318], "kinetic_energy_percent": {"Co": 98}}, {"branches": 6, "range_cm-1": [451, 484], "kinetic_energy_percent": {"B": 89, "Co": 11}}, {"branches": 12, "range_cm-1": [548, 582], "kinetic_energy_percent": {"B": 93}}], "zero_point_energy_meV_per_atom": 51.0, "vibrational_free_energy_meV_per_atom": {"50 K": 51, "100 K": 49, "200 K": 38, "298 K": 18, "600 K": -82, "1000 K": -273}, "vibrational_entropy_J_per_K_mol_atoms": {"50 K": 1.1, "100 K": 5.6, "200 K": 15.5, "298 K": 23.4, "600 K": 39.3, "1000 K": 51.7}, "isochoric_heat_capacity_J_per_K_mol_atoms": {"50 K": 3.1, "100 K": 10.3, "200 K": 18.1, "298 K": 21.2, "600 K": 23.9, "1000 K": 24.5}, "isochoric_specific_heat_at_298_K_J_per_g_K": 0.432, "mean_on_site_force_constant_N_per_m": {"Co": 177, "B": 173}, "rms_displacement_along_one_axis_at_298_K_Å": {"Co": 0.069, "B": 0.074}, "rms_displacement_along_one_axis_at_0_K_Å": {"Co": 0.04, "B": 0.058}}, "structure": {"cell": {"a": 10.373}, "sites": [["Co", "4a", 0, 0, 0], ["Co", "8c", 0.25, 0.25, 0.25], ["Co", "32f", 0.3798, 0.3798, 0.3798], ["Co", "48h", 0, 0.1706, 0.1706], ["B", "24e", 0.2759, 0, 0]], "relaxed_in": "r²SCAN", "starting_structure": "a measured one from the Crystallography Open Database"}, "ground_state": {"method": "r²SCAN", "program": "dft", "energy_above_hull_meV_per_atom": 34, "magnetic_order": "ferromagnetic"}, "notes_on_the_results": {"notes": ["The zone's boundary is listed only where a wave doubles the cell. The softest mode there has 96% of its kinetic energy on Co, and moves the atoms mostly across the wavevector. Co moves furthest.", "The forces are those of its calculated ferromagnetic order at 0 K."]}, "run_times": {"this_property": ["r²SCAN single point, 7 runs (29 atoms, 8×8×8 k-mesh, spin-polarised): 45 s to 11 min each on 16 vCPUs (AMD EPYC), summing to 60 min.", "r²SCAN single point, 19 runs (58 atoms, 256 k-points, spin-polarised): 18 to 31 min each on 32 vCPUs (AMD EPYC), summing to 7.0 h.", "phonopy, phonon spectrum and thermal properties from given force constants (29 atoms): 4 s on 4 vCPUs (AMD EPYC).", "phonopy, phonon density of states from given force constants (29 atoms): 3 s on 4 vCPUs (AMD EPYC).", "phonopy, phonon dispersion from given force constants (29 atoms): 2 s on 4 vCPUs (AMD EPYC).", "Together these used 240 vCPU-hours."]}}